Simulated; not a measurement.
{"formula": "SrBPO5", "space_group": "P3_121", "property": "quasiparticle band gap", "method": {"name": "G₀W₀ from r²SCAN, without phonons or spin–orbit coupling, but for the values that name the coupling", "program": "dft", "known_error": "In our tests on 11 crystals to which it gave over 7 eV, G₀W₀ from r²SCAN missed the measured band gap by 0.45 eV on average and by up to 0.9, and was too wide in all five oxides and too narrow in three of four fluorides."}, "notes": ["For the gap with spin–orbit coupling, each band edge is moved as the coupling moves it in r²SCAN.", "Excitons absorb light below this gap: by some tens of meV in a covalent semiconductor, by up to several tenths of an eV in an oxide, and by 1 to 4 eV where molecular ions or separate groups, such as NO₂⁻ or VO₄³⁻, hold them.", "The DFT code gives the quasiparticle levels, and our own scripts extrapolate them in plane waves and k-points and interpolate them onto a denser mesh of k-points."], "values": {"band_gap_eV": 8.96, "gap_type": "direct", "valence_top_at": "Γ", "conduction_bottom_at": "Γ", "least_direct_gap_eV": 8.96, "numerical_error_eV": 0.1, "quasiparticle_weight_at_valence_top": 0.82, "quasiparticle_weight_at_conduction_bottom": 0.87, "gap_between_the_same_states_in_r²SCAN_eV": 6.28, "gap_between_the_same_states_with_bare_exchange_eV": 16.2, "band_gap_with_spin_orbit_eV": 8.96, "least_direct_gap_with_spin_orbit_eV": 8.96}, "structure": {"cell": {"a": 6.864, "c": 6.823}, "sites": [["Sr", "3a", 0.3936, 0, "1/3"], ["B", "3a", 0.9013, 0, "1/3"], ["P", "3b", 0.4047, 0, "5/6"], ["O", "3b", 0.9557, 0, "5/6"], ["O", "6c", 0.1381, 0.5869, 0.3119], ["O", "6c", 0.1498, 0.3373, 0.0387]], "relaxed_in": "r²SCAN", "starting_structure": "a measured one from the Crystallography Open Database"}, "ground_state": {"method": "r²SCAN", "program": "dft", "energy_above_hull_meV_per_atom": 0, "band_gap_eV": 6.28, "magnetic_order": "none"}, "notes_on_the_results": {"notes": ["On 18 k-points, with the screening and the empty bands cut off at 100 eV, G₀W₀'s gap is an unconverged 8.30 eV. Extrapolating the mesh, from 8 and 18 points, changes that by −0.01 eV. Extrapolating the basis, by runs with harder PAW files and cutoffs of up to 260 eV on a coarser mesh, and by a remainder that is fitted to higher cutoffs in small cells, changes it by +0.67 eV. The numerical error is about ±0.10 eV, mostly from the basis.", "Leaving out phonons usually makes so wide a gap wider than the real one, but G₀W₀ itself can fall short here, and the two errors then partly cancel: against measured gaps with the phonons' narrowing removed, G₀W₀ from r²SCAN was 0.3 eV too narrow in MgO and 0.9 in LiF.", "Spin–orbit coupling changes r²SCAN's gap by under 0.02 eV."]}, "run_times": {"this_property": ["G₀W₀@r²SCAN quasiparticle energies with their ground state, 3 runs (24 atoms): from 25 s (2×2×2 k-mesh, 704 bands, 100 eV screening cutoff) to 62 s (18 k-points, 704 bands, 100 eV screening cutoff) on 4 vCPUs (AMD EPYC), summing to 2.2 min.", "G₀W₀@r²SCAN quasiparticle energies with their ground state (24 atoms, 2×2×2 k-mesh, 1,412 bands, 165 eV screening cutoff): 27 s on 16 vCPUs (AMD EPYC).", "G₀W₀@r²SCAN quasiparticle energies with their ground state (24 atoms, 2×2×2 k-mesh, 2,722 bands, 260 eV screening cutoff): 51 s on 60 vCPUs (Intel Xeon).", "r²SCAN single point with band energies (24 atoms, 48 k-points, bands at 4 k-points): 14 s on 4 vCPUs (AMD EPYC).", "r²SCAN+SOC single point with band energies (24 atoms, 48 k-points, with a search for the band edges over many further k-points): 23 s on 16 vCPUs (AMD EPYC).", "Together these used 74 vCPU-minutes."]}}